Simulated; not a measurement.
{"formula": "Cr3Ni2Rh6", "space_group": "P-1", "property": "relaxed structure and formation energy", "method": {"name": "r²SCAN", "program": "dft", "known_error": "On magnetic metals in our tests, it missed measured formation enthalpies by 0.08 eV per atom and volumes by 2% on average. Its competing phases and elements may have used any of our builds. Put on one zero, their energies agreed within 0.13 meV per atom in nine of ten, but about one magnetic run in fifty ended in another state."}, "notes": ["A learned potential took the relaxation's first steps, and DFT finished it. No distortion of lower symmetry was looked for, except any that an order of spins or orbitals brings, so the crystal may be unstable against one.", "The hull is built from a list of measured and predicted phases of these elements, in the same method. Most of those were relaxed by a learned potential and then loosely by DFT, which in a few left the potential's cell as it was.", "In our tests the cohesive energies of 22 transition metals missed by 0.4 eV per atom on average, and a compound carries its elements' errors in proportion.", "The states at the Fermi level are averaged over about 0.1 eV.", "A label such as Cr1 counts that element's sites, in the structure's order.", "The formation energy is relative to antiferromagnetic bcc Cr, ferromagnetic fcc Ni and fcc Rh.", "Our list of phases has no other structure of this formula, so none was compared.", "r²SCAN puts the magnetic metals Cr, Fe and Co too low in energy beside many of their compounds, so one that has been made can seem unstable, most of all where that element is among its competing phases. In our tests, the formation energies of CoSb, Co₂P, Zr₂Co, HfCo₂, FeGe, FeSi and Cr₃Si lay about 0.1 to 0.2 eV per atom above measured ones, but those of Pt's alloys with Cr or Fe (CrPt₃, FePt, FePt₃ and Fe₃Pt) lay about as far below.", "r²SCAN can give a metal moments that are too large, or that the real one lacks, and can choose the wrong order."], "values": {"formation_energy_eV_per_atom": -0.053, "energy_above_hull_meV_per_atom": 72, "cohesive_energy_eV_per_atom": 4.82, "band_gap_eV": 0.0, "states_at_fermi_level_per_eV_per_atom": 1.0, "unenhanced_sommerfeld_coefficient_mJ_per_K2_per_mol_of_atoms": 2.37, "density_g_per_cm3": 10.3, "volume_Å3_per_atom": 13.06, "magnetic_order": "antiferromagnetic", "kind_of_order_is_decided_in_this_method": true, "net_moment_μB_per_formula_unit": 0.0, "dimensions_of_bonding": 3, "is_polar": false, "nearest_neighbours_Å": {"Ni–Rh": 2.56, "Cr–Rh": 2.57, "Cr–Ni": 2.62, "Rh–Rh": 2.62}, "neighbours": {"Cr1": "4 Ni (2 at 2.62 and 2 at 2.63 Å), 6 Rh (4 at 2.63 and 2 at 2.66 Å) and 2 Cr at 2.66 Å [cuboctahedron]", "Cr2": "8 Rh at 2.57 to 2.73 Å, 2 Ni at 2.62 and 2.64 Å and 2 Cr at 2.66 and 2.71 Å [cuboctahedron]", "Ni": "7 Rh at 2.56 to 2.69 Å, 1 Ni at 2.60 Å and 4 Cr (2 at 2.62, 1 at 2.63 and 1 at 2.64 Å) [cuboctahedron]", "Rh1": "4 Cr at 2.57 to 2.66 Å, 3 Ni (1 at 2.62, 1 at 2.63 and 1 at 2.69 Å) and 5 Rh (1 at 2.64, 3 at 2.65 and 1 at 2.69 Å) [cuboctahedron]", "Rh2": "2 Ni at 2.56 and 2.61 Å, 4 Cr at 2.63 to 2.70 Å and 6 Rh at 2.63 to 2.69 Å [cuboctahedron]", "Rh3": "7 Rh at 2.62 to 2.68 Å, 3 Cr (2 at 2.63 and 1 at 2.73 Å) and 2 Ni at 2.64 and 2.67 Å [cuboctahedron]"}, "lowest_mixture_of_other_formulas": [{"formula": "CrRh3", "space_group": "Pm-3m", "share_of_atoms": 0.545, "formation_energy_eV_per_atom": -0.155, "structure_is_from": "the Materials Project"}, {"formula": "CrRh", "space_group": "P4/mmm", "share_of_atoms": 0.273, "formation_energy_eV_per_atom": -0.15, "structure_is_by_analogy": true}, {"formula": "Ni", "share_of_atoms": 0.182}], "energy_above_that_mixture_meV_per_atom": 72}, "structure": {"cell": {"a": 4.567, "b": 5.918, "c": 5.941, "alpha": 107.96, "beta": 104.74, "gamma": 97.83}, "sites": [["Cr", "1a", 0, 0, 0], ["Cr", "2i", 0.3661, 0.2669, 0.4614], ["Ni", "2i", 0.4543, 0.086, 0.8208], ["Rh", "2i", 0.0979, 0.8213, 0.366], ["Rh", "2i", 0.1893, 0.6426, 0.7297], ["Rh", "2i", 0.2723, 0.4529, 0.0879]], "relaxed_in": "r²SCAN", "before_relaxation": {"source": "a calculated one from the Alexandria database", "space_group": "P-1", "cell": {"a": 4.585, "b": 5.949, "c": 5.949, "alpha": 108.02, "beta": 104.95, "gamma": 97.9}, "sites": [["Cr", "1a", 0, 0, 0], ["Cr", "2i", 0.3624, 0.2615, 0.4556], ["Ni", "2i", 0.4562, 0.0855, 0.8206], ["Rh", "2i", 0.1003, 0.8261, 0.3647], ["Rh", "2i", 0.1892, 0.6454, 0.7276], ["Rh", "2i", 0.2776, 0.4519, 0.0961]]}}, "run_times": {"relaxation_and_ground_state": ["The learned potential PET-OMat, first guess at the structure, which DFT may not use (11 atoms): 8 s on 4 vCPUs (AMD EPYC).", "r²SCAN single point (11 atoms, 80 k-points, spin-polarised): 2.6 min on 4 vCPUs (Intel Xeon).", "r²SCAN single point (11 atoms, 240 k-points, spin-polarised, light settings): 65 s on 16 vCPUs (Intel Xeon).", "r²SCAN relaxation, 3 runs (spin-polarised): from 54 s (22 atoms, 144 k-points, 5 steps) to 73 s (11 atoms, 288 k-points, 6 steps) on 16 vCPUs (Intel Xeon), summing to 3.2 min.", "r²SCAN single point, 24 runs: from 12 s (11 atoms, 240 k-points, light settings) to 98 s (11 atoms, 672 k-points, spin-polarised) on 16 vCPUs, summing to 14 min.", "r²SCAN single point with band energies, 2 runs (22 atoms, 324 k-points, spin-polarised): 66 s (bands at 222 k-points) and 4.0 min (bands at 223 k-points) on 16 vCPUs.", "Together these used 6.5 vCPU-hours."]}}